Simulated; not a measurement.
{"formula": "CuTe", "space_group": "C2/m", "property": "electric field gradients and quadrupole couplings", "method": {"name": "r²SCAN", "program": "dft", "known_error": "In our tests on 74 crystals, 83 quadrupole couplings of various elements lay typically 10% from the measured ones, and within 25% four times in five, though small ones can be far off."}, "notes": ["The gradients are for atoms at rest. Vzz is the tensor's principal value of largest size. A coupling is the size of eQVzz/h, for the isotope's tabulated quadrupole moment Q (Stone, IAEA, INDC(NDS)-0833, 2021).", "Spin–orbit coupling is left out, which can move the gradients at and beside Te. In our tests it moved some heavy elements' by next to nothing, and Bi's in Bi₂Se₃ by over half."], "caution": "Some of these results are doubtful; see the notes after them.", "structure": {"cell": {"a": 5.089, "b": 6.539, "c": 5.79, "beta": 104.41}, "sites": [["Cu", "4g", 0, 0.1986, 0], ["Te", "4i", 0.2457, 0, 0.7284]], "relaxed_in": "r²SCAN", "starting_structure": "a calculated one from the Alexandria database"}, "values": {"sites": {"Cu": {"Vzz_1e21_V_per_m2": 1.48, "asymmetry": 0.53, "Vzz_axis": "at 73° to its shortest bond (to Te)", "isotope": "63Cu", "quadrupole_coupling_size_MHz": 7.89, "highest_NQR_line_MHz": 4.13}, "Te": {"Vzz_1e21_V_per_m2": 31.5, "asymmetry": 0.4}}}, "ground_state": {"method": "r²SCAN", "program": "dft", "energy_above_hull_meV_per_atom": 17, "magnetic_order": "none"}, "notes_on_the_results": {"notes": ["By Löwdin's projections, Cu's d orbitals hold 9.76 electrons, and dxy + dx²−y² − (dxz + dyz)/2 − dz² is −0.04, with z along the axis of Vzz. These counts move charge from anions to cations, so they compare only between sites with like neighbours, and to about 0.03 electron. A positive imbalance makes Vzz more positive, but uneven p orbitals, which aren't counted, often outweigh it.", "At Te, a coarser mesh of k-points may change the gradient by up to a quarter, or by 0.04 × 10²¹ V/m² where it is small.", "The remaining notes are on the crystal's structure and ground state.", "The crystal lies 17 meV per atom above another structure of this formula, one from our own calculations in space group C2/m too but with its atoms arranged differently."]}, "run_times": {"this_property": ["r²SCAN single point with electric field gradients, 2 runs (4 atoms): 26 s (4,800 k-points) and 58 s (11,520 k-points) on 16 vCPUs (AMD EPYC).", "r²SCAN single point (4 atoms, 2,352 k-points): 20 s on 16 vCPUs (AMD EPYC).", "Together these used 28 vCPU-minutes."]}}